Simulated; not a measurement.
{"formula": "Na2Pd3In", "space_group": "R-3m", "property": "orbital make-up of the electronic states", "method": {"name": "r²SCAN, with Löwdin's projections of the states", "program": "our DFT code", "known_error": "In our tests on 61 crystals, our DFT code and VASP agreed within 0.05 eV on a centre and 1 point on a share nine times in ten, but another choice of orbitals often changes a share by 10 to 60% of itself, and typically moves a centre by 0.1 eV, or by 0.3 for an early metal's d and 0.7 for a metal's p."}, "notes": ["Our DFT code projects the states on free atoms' orbitals, made orthogonal by Löwdin's method, and our own script averages over energy, so counts and shares are approximate.", "A shell's centre is the mean energy of the middle 80% of its filled states, over all its element's atoms, and its marks are the means around their 10% and 90% points. Its count includes its share of the bonds, so a formally empty shell has one too.", "Energies are from the Fermi level, and states are counted down to −12 eV, or −17 for In 5s and In 5p. A shell may have gaps between its marks, so its centre is a mean and needn't be a level. Weight in a distant band can pull a mark far out, and the centre too.", "Densities of states are of both spins, and are converged to about 5%, except beside narrow peaks and in dips. Those at the Fermi level are averaged over about 0.1 eV, so beside a steep edge they take in its tail.", "The rest of the states lies in shells that aren't named, such as most elements' outer s, or in no orbital, as between the atoms. Most metals' empty p shells aren't projected on, so their neighbours' counts and shares take in part of that weight.", "These states are calculated without spin–orbit coupling, which would split In 5p."], "values": {"filled_shells": {"Pd 4d": {"electrons_per_atom": 9.5, "centre_eV": -2.42, "lower_mark_eV": -3.8, "upper_mark_eV": -1.2}, "In 5s": {"electrons_per_atom": 1.3, "centre_eV": -5.89, "lower_mark_eV": -7.2, "upper_mark_eV": -1.2}, "In 5p": {"electrons_per_atom": 2.1, "centre_eV": -2.66, "lower_mark_eV": -4.3, "upper_mark_eV": -0.4}}, "states_at_the_fermi_level_per_eV_per_atom": 0.34, "mean_states_per_eV_per_atom_in_ranges_from_the_fermi_level": {"−1.5 to 0 eV": 0.77, "−0.3 to 0 eV": 0.36, "0 to 0.3 eV": 0.31, "0 to 1.5 eV": 0.33}, "shares_at_the_fermi_level_percent": {"Pd 4d": 45, "In 5p": 25, "In 5s": 4, "the rest": 25}, "states_at_the_fermi_level_per_eV_per_atom_of_its_element": {"Pd 4d": 0.31, "In 5s": 0.089, "In 5p": 0.53}}, "structure": {"cell": {"a": 5.546, "c": 12.959}, "sites": [["Na", "6c", 0, 0, 0.3803], ["Pd", "9d", 0.5, 0, 0.5], ["In", "3a", 0, 0, 0]], "relaxed_in": "r²SCAN", "starting_structure": "a calculated one from the Alexandria database"}, "ground_state": {"method": "r²SCAN", "program": "our DFT code", "energy_above_hull_meV_per_atom": 23, "magnetic_order": "none"}, "notes_on_the_results": {"notes": ["Within 1.5 eV of the Fermi level the density of states, per eV and atom and averaged over about 0.1 eV, is highest (2.22) at −1.40 eV. Within 1.5 eV of the Fermi level it is lowest (0.23) at the upper end of that range.", "The remaining notes are on the crystal's structure and ground state.", "The crystal lies 23 meV per atom above another structure of this formula, one from our own calculations in space group P4_332."]}, "run_times": {"this_property": ["Our DFT code, r²SCAN single point with density of states (6 atoms, 8×8×8 k-mesh, 15×15×15 k-mesh for the density of states): 17 s on 16 vCPUs (Intel Xeon)."]}}